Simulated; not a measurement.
{"formula": "YBi3Cr4O12", "space_group": "Pm", "property": "magnetic ground state among collinear orders", "method": {"name": "r²SCAN+U (U = 1 eV on Cr)", "program": "dft", "known_error": "On oxides and halides with a U in our tests, it told rightly whether a magnet has a net moment or is an antiferromagnet in 158 of 184, missed measured ordered moments by 0.3 μB on average, and gave an order to 10 of 11 that really have none. Its competing phases and elements may have used one too. Put on one zero, their energies agreed within 0.13 meV per atom in nine of ten, but about one magnetic run in fifty ended in another state."}, "notes": ["The moments are spins alone, and a site's is that within a sphere whose radius is about 0.4 of its atom's shortest bond.", "A label such as Cr1 counts that element's sites, in the structure's order.", "The values with spin–orbit coupling rest on a further run, with no atom moved and the spins started along c. All the others leave it out.", "In our tests on oxides, the gap in r²SCAN with a U missed measured ones by 0.5 eV on average, and was about as often too wide as too narrow.", "With spin–orbit coupling a gap in r²SCAN+U is usually too narrow, so it needn't be nearer the real one than the gap without."], "caution": "Some of these results are doubtful; see the notes after them.", "values": {"magnetic_order": "antiferromagnetic", "kind_of_order_is_decided_in_this_method": true, "net_moment_μB_per_formula_unit": 0.0, "site_moments_μB": {"Cr1": [2.4, -2.4], "Cr2": [2.39, -2.39]}, "with_spin_orbit": {"sizes_of_spin_moments_μB": {"Cr": 2.39}}, "without_it_on_the_same_k_points": {"sizes_of_spin_moments_μB": {"Cr": 2.39}}, "list_of_orders": [{"order": "the ground state's order (spins opposed in all of the Cr1–Cr1 pairs at 3.80 Å, all of the Cr2–Cr2 pairs at 3.82 Å, all of the Cr1–Cr2 pairs at 3.86 Å and all of the Cr2–Cr2 pairs at 3.88 Å)", "energy_meV_per_magnetic_atom": -25}, {"order": "spins opposed in none of the Cr1–Cr1 pairs at 3.80 Å, none of the Cr2–Cr2 pairs at 3.82 Å, all of the Cr1–Cr2 pairs at 3.86 Å and all of the Cr2–Cr2 pairs at 3.88 Å", "energy_meV_per_magnetic_atom": -23}, {"order": "spins opposed in all of the Cr1–Cr1 pairs at 3.80 Å, all of the Cr2–Cr2 pairs at 3.82 Å, all of the Cr1–Cr2 pairs at 3.86 Å and none of the Cr2–Cr2 pairs at 3.88 Å", "energy_meV_per_magnetic_atom": -22}, {"order": "parallel spins", "energy_meV_per_magnetic_atom": 0}]}, "structure": {"cell": {"a": 5.367, "b": 7.697, "c": 5.566, "beta": 90.03}, "sites": [["Y", "1a", -0.0003, 0, 0.0013], ["Bi", "1a", 0.4752, 0, 0.5101], ["Bi", "1b", 0.4964, 0.5, 0.6098], ["Bi", "1b", 0.9783, 0.5, 0.1077], ["Cr", "2c", 0.4846, 0.2467, 0.063], ["Cr", "2c", 0.9847, 0.2476, 0.5616], ["O", "1a", 0.5868, 0, 0.0862], ["O", "1a", 0.8948, 0, 0.5967], ["O", "1b", 0.076, 0.5, 0.538], ["O", "1b", 0.3952, 0.5, 0.0406], ["O", "2c", 0.1788, 0.1987, 0.2603], ["O", "2c", 0.2771, 0.1983, 0.7732], ["O", "2c", 0.6796, 0.292, 0.3636], ["O", "2c", 0.7885, 0.2893, 0.8621]], "relaxed_in": "r²SCAN+U (U = 1 eV on Cr)", "starting_structure": "a guess, made by putting other elements into another crystal's structure, and relaxing or resizing it with learned potentials"}, "ground_state": {"method": "r²SCAN+U", "program": "dft", "energy_above_hull_meV_per_atom": 19}, "notes_on_the_results": {"notes": ["By their coarse meshes of k-points, the list's energies can be several meV off.", "Spins are opposed in all of the Cr1–Cr1 pairs at 3.80 Å and in all of the Cr2–Cr2 pairs at 3.81 Å. The spins form alternating (011) layers, 2.3 Å apart. The pairs that O bridges at over 140° are Cr–O–Cr at 3.81 Å (147 to 149°) and 3.87 Å (148 to 152°), all opposed.", "This is the lowest state found from 35 collinear starts. The list's distances and energies, per Cr, are from rougher runs with fewer k-points, on the structure relaxed from parallel spins. With the two compared states relaxed and with the full k-points, this state lies 27 meV per Cr below parallel spins. The list leaves out further states, from −20 up."]}}